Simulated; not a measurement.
{"formula": "Y3Pt4Ga2", "space_group": "C2/m", "property": "plasma frequency and Fermi velocity", "method": {"name": "r²SCAN", "program": "The DFT code and BoltzTraP2 26.3.1", "known_error": "In our tests on 28 metals, its plasma frequencies missed the measured ones by 13% in the median and were mostly too high, most of all in the magnets Fe and FeSn, at 1.7 and 2.6 times the measured."}, "notes": ["BoltzTraP2 interpolated the bands from 845 irreducible k-points. The sums over the Fermi surface are at 300 K, without spin–orbit coupling. The plasma frequency is Drude's, unscreened. All electrons are taken to have one mean free path λ, which isn't calculated. Correlations that make electrons heavier are left out."], "values": {"plasma_frequency_eV": 3.83, "rms_fermi_velocity_1e5_m_per_s": 4.12, "resistivity_times_mean_free_path_1e-16_ohm_m2": 15.4, "lowest_plasma_frequency_eV": 2.82, "highest_plasma_frequency_eV": 5.05, "resistivity_times_mean_free_path_along_best_axis_1e-16_ohm_m2": 9.5, "resistivity_times_mean_free_path_along_worst_axis_1e-16_ohm_m2": 25.8}, "structure": {"cell": {"a": 10.621, "b": 4.315, "c": 8.6, "beta": 114.71}, "sites": [["Y", "2a", 0, 0, 0], ["Y", "4i", 0.3603, 0, 0.3067], ["Pt", "4i", 0.0844, 0, 0.4108], ["Pt", "4i", 0.2837, 0, 0.9271], ["Ga", "4i", 0.3398, 0, 0.6712]], "relaxed_in": "r²SCAN", "starting_structure": "a calculated one from the Alexandria database"}, "ground_state": {"method": "r²SCAN", "program": "dft", "energy_above_hull_meV_per_atom": 27, "magnetic_order": "none"}, "notes_on_the_results": {"notes": ["The plasma frequency is 5.05 eV along b, 3.26 at 9° from c and 2.82 at 9° from the normal to the bc plane, with a root mean square of 3.83. On their own k-mesh, these sums have 0.66 states per eV and atom at the Fermi level.", "The resistivity times λ is 9.50 × 10⁻¹⁶ Ω m² along b, 19.6 at 8° from c and 25.8 at 8° from the normal to the bc plane, with a harmonic mean of 15.4."]}, "run_times": {"this_property": ["r²SCAN single point with band energies, 5 runs (9 atoms, 240 k-points): from 10 s (bands at 124 k-points) to 19 s (bands at 320 k-points) on 16 vCPUs (AMD EPYC), summing to 84 s.", "BoltzTraP2, band interpolation and Boltzmann transport, 3 runs (9 atoms, 7 bands): from 3 s (124 irreducible k-points) to 6 s (845 irreducible k-points) on 4 vCPUs (AMD EPYC), summing to 13 s.", "Together these used 23 vCPU-minutes."]}}